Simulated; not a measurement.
{"formula": "V4Rh5Zn", "space_group": "P4/mmm", "property": "relaxed structure and formation energy", "method": {"name": "r²SCAN", "program": "dft", "known_error": "On magnetic metals in our tests, it missed measured formation enthalpies by 0.08 eV per atom and volumes by 2% on average. Its competing phases and elements may have used any of our builds. Put on one zero, their energies agreed within 0.13 meV per atom in nine of ten, but about one magnetic run in fifty ended in another state."}, "notes": ["A learned potential took the relaxation's first steps, and DFT finished it. No distortion of lower symmetry was looked for, except any that an order of spins or orbitals brings, so the crystal may be unstable against one.", "The hull is built from a list of measured and predicted phases of these elements, in the same method. Most of those were relaxed by a learned potential and then loosely by DFT, which in a few left the potential's cell as it was.", "In our tests the cohesive energies of 22 transition metals missed by 0.4 eV per atom on average, and a compound carries its elements' errors in proportion.", "The states at the Fermi level are averaged over about 0.1 eV.", "A label such as V1 counts that element's sites, in the structure's order.", "The formation energy is relative to bcc V, fcc Rh and hcp Zn.", "Our list of phases has no other structure of this formula, so none was compared.", "r²SCAN can give a metal moments that are too large, or that the real one lacks, and can choose the wrong order."], "caution": "Some of these results are doubtful; see the notes after them.", "structure": {"cell": {"a": 2.781, "c": 17.518}, "sites": [["V", "2g", 0, 0, 0.1015], ["V", "2g", 0, 0, 0.3054], ["Rh", "1c", 0.5, 0.5, 0], ["Rh", "2h", 0.5, 0.5, 0.202], ["Rh", "2h", 0.5, 0.5, 0.3994], ["Zn", "1b", 0, 0, 0.5]], "relaxed_in": "r²SCAN", "before_relaxation": {"source": "a calculated one from the Alexandria database", "space_group": "P4/mmm", "cell": {"a": 2.775, "c": 17.889}, "sites": [["V", "2g", 0, 0, 0.101], ["V", "2g", 0, 0, 0.3036], ["Rh", "1c", 0.5, 0.5, 0], ["Rh", "2h", 0.5, 0.5, 0.202], ["Rh", "2h", 0.5, 0.5, 0.3976], ["Zn", "1b", 0, 0, 0.5]]}}, "values": {"formation_energy_eV_per_atom": -0.433, "energy_above_hull_meV_per_atom": 36, "cohesive_energy_eV_per_atom": 5.17, "band_gap_eV": 0.0, "states_at_fermi_level_per_eV_per_atom": 0.7, "unenhanced_sommerfeld_coefficient_mJ_per_K2_per_mol_of_atoms": 1.64, "density_g_per_cm3": 9.6, "volume_Å3_per_atom": 13.55, "magnetic_order": "antiferromagnetic", "kind_of_order_is_decided_in_this_method": false, "net_moment_μB_per_formula_unit": 0.0, "dimensions_of_bonding": 3, "is_polar": false, "nearest_neighbours_Å": {"V–Rh": 2.56, "Rh–Zn": 2.64}, "neighbours": {"V1": "8 Rh (4 at 2.64 and 4 at 2.65 Å) and 4 V at 2.78 Å [cuboctahedron]", "V2": "8 Rh (4 at 2.56 and 4 at 2.67 Å) and 4 V at 2.78 Å [cuboctahedron]", "Rh1": "8 V at 2.65 Å and 4 Rh at 2.78 Å [cuboctahedron]", "Rh2": "8 V (4 at 2.64 and 4 at 2.67 Å) and 4 Rh at 2.78 Å [cuboctahedron]", "Rh3": "4 V at 2.56 Å, 4 Zn at 2.64 Å and 4 Rh at 2.78 Å [cuboctahedron]", "Zn": "8 Rh at 2.64 Å and 4 Zn at 2.78 Å [cuboctahedron]"}, "shortest_distances_of_other_pairs_Å": {"V–Zn": 3.41}, "lowest_mixture_of_other_formulas": [{"formula": "VRh", "space_group": "Cmmm", "share_of_atoms": 0.7, "formation_energy_eV_per_atom": -0.442, "structure_is_from": "the Materials Project"}, {"formula": "VRh3Zn2", "space_group": "Cmmm", "share_of_atoms": 0.3, "formation_energy_eV_per_atom": -0.531, "structure_is_by_analogy": true}], "energy_above_that_mixture_meV_per_atom": 36}, "notes_on_the_results": {"notes": ["The magnetic order is undecided, since the lowest states are too close to rank with confidence.", "In its magnetic order, a distortion strains the crystal by up to 0.2% and shifts atoms by up to 0.03 Å, which is averaged out in the structure that is given."]}, "run_times": {"relaxation_and_ground_state": ["The learned potential PET-OMat, first guess at the structure, which DFT may not use (10 atoms): 8 s on 4 vCPUs (AMD EPYC).", "r²SCAN single point, 14 runs: from 10 s (10 atoms, 242 k-points, light settings) to 91 s (20 atoms, 121 k-points, spin-polarised, light settings) on 4 vCPUs (AMD EPYC), summing to 7.5 min.", "r²SCAN single point, 24 runs (spin-polarised): from 13 s (10 atoms, 676 k-points) to 4.8 min (40 atoms, 256 k-points) on 16 vCPUs (AMD EPYC), summing to 15 min.", "r²SCAN relaxation, 9 runs (spin-polarised): from 17 s (10 atoms, 676 k-points, 4 steps) to 4.8 min (40 atoms, 256 k-points, 6 steps) on 16 vCPUs (AMD EPYC), summing to 11 min.", "r²SCAN single point, 3 runs (20 atoms, spin-polarised, light settings): from 2.7 min (128 k-points) to 9.8 min (121 k-points) on 4 vCPUs (AMD EPYC), summing to 18 min.", "r²SCAN single point, 2 runs (20 atoms, 128 k-points, spin-polarised, light settings): 4.7 min each on 16 vCPUs (AMD EPYC).", "r²SCAN single point with band energies (40 atoms, 256 k-points, bands at 117 k-points, spin-polarised): 4.7 min on 16 vCPUs (AMD EPYC).", "Together these used 13 vCPU-hours."]}}